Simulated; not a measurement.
{"formula": "RbAgPo", "space_group": "P6_3/mmc", "property": "effective masses", "method": {"name": "r²SCAN+rVV10 without spin–orbit coupling or phonons, as the bare bands' conductivity masses, averaged over each edge's carriers at 300 K", "program": "The DFT code and BoltzTraP2 26.3.1", "known_error": "In our tests on two lead chalcogenides, of whose gaps spin–orbit coupling takes much, masses without it were about four times the measured ones or more."}, "notes": ["A carrier's mass is the harmonic mean over directions.", "The distance to the next band is the least at one k-point, among the states within 0.1 eV of the edge.", "Spin–orbit coupling splits a degenerate valence top, and can make the holes' density-of-states mass lighter.", "The remaining notes are on the crystal's structure and ground state.", "Nearly all the compounds of Po from which the hull is built are copies of like elements' compounds, so a missing competing phase is likelier than usual.", "Without spin–orbit coupling, the gap in r²SCAN+rVV10 of a compound of Pb, Bi or Po can be far wider than the real one, as it is in PbTe and Bi₂Te₃.", "With spin–orbit coupling a gap in r²SCAN+rVV10 is usually too narrow, so it needn't be nearer the real one than the gap without."], "caution": "Some of these results are doubtful; see the notes after them.", "values": {"electron_mass_mₑ": 0.028, "electron_masses_by_direction_mₑ": {"in the ab plane": 0.019, "along c": 0.34}, "electron_density_of_states_mass_mₑ": 0.042, "effective_density_of_conduction_states_at_300_K_per_cm3": 2.2e+17, "conduction_bottom_at": "Γ", "distance_to_the_next_conduction_band_eV": 0.62, "hole_mass_mₑ": 0.33, "hole_masses_by_direction_mₑ": {"in the ab plane": 0.23, "along c": 3.0}, "hole_density_of_states_mass_mₑ": 0.79, "effective_density_of_valence_states_at_300_K_per_cm3": 1.8e+19, "valence_top_at": "Γ", "distance_to_the_next_valence_band_eV": 0.0}, "structure": {"cell": {"a": 4.934, "c": 10.132}, "sites": [["Rb", "2a", 0, 0, 0], ["Ag", "2c", "1/3", "2/3", 0.25], ["Po", "2d", "1/3", "2/3", 0.75]], "relaxed_in": "r²SCAN+rVV10", "starting_structure": "a guess, made by putting other elements into another crystal's structure, with its cell estimated from like compounds, by learned potentials and a fit to DFT's volumes"}, "ground_state": {"method": "r²SCAN+rVV10", "program": "dft", "energy_above_hull_meV_per_atom": 2, "magnetic_order": "none"}, "notes_on_the_results": {"notes": ["Spin–orbit coupling, which is left out, takes much of HSE06's gap, so the real masses may be far from these, and even several times lighter.", "Two bands meet at the valence top, to within 5 meV.", "With spin–orbit coupling HSE06 leaves little or no gap, so the real crystal may be a semimetal without these band edges."]}, "run_times": {"this_property": ["r²SCAN+rVV10 single point with band energies, 4 runs (6 atoms, 147 k-points): from 11 s (bands at 36 k-points) to 27 s (bands at 84 k-points) on 4 vCPUs, summing to 64 s.", "r²SCAN+rVV10 single point with band energies, 2 runs (6 atoms, 147 k-points, bands at 320 k-points): 11 to 19 s each on 16 vCPUs.", "BoltzTraP2, band interpolation and Boltzmann transport (6 atoms, 5 bands, 208 irreducible k-points): 9 s on 4 vCPUs (Intel Xeon).", "Together these used 13 vCPU-minutes."]}}